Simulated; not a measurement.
{"formula": "PbTc(PO4)2", "space_group": "C2/m", "property": "magnetic ground state among collinear orders", "method": {"name": "r²SCAN", "program": "dft", "known_error": "On insulators without a U in our tests, it told rightly whether a magnet has a net moment or is an antiferromagnet in 124 of 135, missed measured ordered moments by 0.4 μB on average, and gave an order to 9 of 22 that really have none. Its competing phases and elements may have used any of our builds. Put on one zero, their energies agreed within 0.13 meV per atom in nine of ten, but about one magnetic run in fifty ended in another state."}, "notes": ["The moments are spins alone, and a site's is that within a sphere whose radius is about 0.4 of its atom's shortest bond. That holds only a third to three quarters of a 4d or 5d ion's spin.", "A label such as O1 counts that element's sites, in the structure's order.", "The values with spin–orbit coupling rest on a further run, with no atom moved and the spins started along c. All the others leave it out."], "caution": "Some of these results are doubtful; see the notes after them.", "structure": {"cell": {"a": 8.107, "b": 5.237, "c": 7.5, "beta": 93.1}, "sites": [["Pb", "2a", 0, 0, 0], ["Tc", "2c", 0, 0, 0.5], ["P", "4i", 0.3664, 0, 0.7152], ["O", "4i", 0.239, 0, 0.5575], ["O", "4i", 0.303, 0, 0.9005], ["O", "8j", 0.0223, 0.2591, 0.3046]], "relaxed_in": "r²SCAN", "starting_structure": "a calculated one from the Open Quantum Materials Database"}, "values": {"magnetic_order": "antiferromagnetic", "kind_of_order_is_decided_in_this_method": true, "net_moment_μB_per_formula_unit": 0.0, "site_moments_μB": {"Tc": [1.67, -1.67], "O1": [0.06, -0.06], "O3": [0.03, -0.03]}, "with_spin_orbit": {"sizes_of_spin_moments_μB": {"Tc": 1.67}}, "without_it_on_the_same_k_points": {"sizes_of_spin_moments_μB": {"Tc": 1.67}}, "list_of_orders": [{"order": "the ground state's order (spins opposed in half of the Tc–Tc pairs at 4.82 Å and all at 7.51 Å)", "energy_meV_per_magnetic_atom": -18.5}, {"order": "spins opposed in half of the Tc–Tc pairs at 4.82 Å and none at 7.51 Å", "energy_meV_per_magnetic_atom": -15.7}, {"order": "spins opposed in all of the Tc–Tc pairs at 4.82 Å and all at 7.51 Å", "energy_meV_per_magnetic_atom": -5.1}, {"order": "spins opposed in none of the Tc–Tc pairs at 4.82 Å and all at 7.51 Å", "energy_meV_per_magnetic_atom": -3.2}, {"order": "parallel spins", "energy_meV_per_magnetic_atom": 0}]}, "ground_state": {"method": "r²SCAN", "program": "dft", "energy_above_hull_meV_per_atom": 0}, "notes_on_the_results": {"notes": ["By their coarse meshes of k-points, the list's energies can be several meV off.", "Spins are opposed in half of the Tc–Tc pairs at 4.83 Å and in all at 5.24 Å. The spins form alternating (1 1 −1) layers, 3.8 Å apart.", "This is the lowest state found from seven collinear starts. The list's distances and energies, per Tc, are from rougher runs with fewer k-points, on the structure relaxed from parallel spins. With the two compared states relaxed and with the full k-points, this state lies 18.7 meV per Tc below parallel spins. The list leaves out further states, from −1.8 up.", "Without a U, the gap in r²SCAN of a compound with moments on an open d shell can be several times too narrow."]}}